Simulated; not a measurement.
{"formula": "NaInOS", "space_group": "Pmc2_1", "property": "refractive index and optical absorption", "method": {"name": "r²SCAN by independent particles, moved to HSE06's gap, without excitons, local fields, phonons or spin–orbit coupling", "program": "our DFT code", "known_error": "In our tests on 54 crystals with direct gaps over 1.2 eV, it missed the refractive index measured below the gap by 3% on average, while Abbe numbers were about a quarter too high, and absorption near the edge was often only half the measured."}, "notes": ["The onsets share the error of HSE06's gap. In our tests on 150 semiconductors to which it gave 1 to 4 eV, HSE06 missed the measured gap by 0.3 eV on average, and was up to about 1 eV too narrow in ionic ones.", "The remaining notes are on the crystal's structure and ground state.", "The gap of an oxide of Zn, Cd, In or tetravalent Sn in r²SCAN is often half the real one."], "values": {"refractive_index_at_long_wavelengths": 1.93, "electronic_permittivity": 3.74, "refractive_index_at_589_nm": 2.01, "refractive_index_at_589_nm_by_polarisation": {"along a": 2.1, "along b": 1.99, "along c": 1.94}, "birefringence_at_long_wavelengths": 0.135, "birefringence_at_589_nm": 0.158, "abbe_number": 15, "onset_of_direct_absorption_at_1_per_μm_eV": 3.24, "onset_above_band_gap_eV": 0.07, "onset_of_direct_absorption_at_10_per_μm_eV": 3.84, "direct_absorption_at_589_nm_per_μm": 0, "efficiency_of_an_ideal_solar_cell_0.5_μm_thick_by_direct_absorption_percent": 2.6}, "structure": {"cell": {"a": 3.938, "b": 7.309, "c": 5.914}, "sites": [["Na", "2a", 0, 0.2054, 0], ["In", "2b", 0.5, 0.371, 0.4203], ["O", "2b", 0.5, 0.3764, 0.0701], ["S", "2a", 0, 0.1871, 0.5243]], "relaxed_in": "r²SCAN", "starting_structure": "a calculated one from the Open Quantum Materials Database"}, "ground_state": {"method": "r²SCAN", "program": "our DFT code", "energy_above_hull_meV_per_atom": 82, "magnetic_order": "none"}, "repeats": [{"of": "an absorption spectrum", "report": ["Optical spectrum by independent particles, in VASP with r²SCAN, on the structure that r²SCAN relaxed in our DFT code, without excitons, local fields, phonons or spin–orbit coupling. It takes from our DFT code what the highest bands add to ε₁. VASP's own direct gap at our DFT code's k-point is 2.46 eV, against 2.46 in our DFT code. VASP's spectrum is moved to the first run's gaps in HSE06, which weren't repeated here. VASP's usual k-meshes left some of the spectrum's values unsettled, so they are all from a denser run.", "It gives: Kane energy of the transition across the least direct gap, 1.89 eV; photon energy at which absorption reaches 1 per μm, 3.29 eV; height of the onset of absorption above the band gap, 0.12 eV; absorption coefficient at 589 nm, 0.00 per μm; spread of the onset of absorption between polarisations, 0.21 eV; refractive index at 589 nm, 2.02; birefringence at 589 nm, 0.158; electronic permittivity by independent particles, 3.76; Abbe number, 15.6; long-wave birefringence by independent particles, 0.136; limiting solar efficiency of a film 500 nm thick, 2.3%."]}], "notes_on_the_results": {"notes": ["Every transition is moved up by 0.70 eV, which makes the least direct gap 3.17 eV, as in HSE06. That is also its band gap.", "The transition across r²SCAN's least direct gap, at Γ, is allowed: its Kane energy 2|p|²/m is 1.90 eV, as a mean over polarisations (0.00 along a, 0.00 along b and 5.7 along c). Another strong transition lies only 0.13 eV higher, and isn't counted.", "Some polarisation reaches 1 per μm at 3.18 eV, and at 3.40 eV all of them do, a spread of 0.23 eV. By axis, it is first reached at 3.30 eV along a, 3.40 eV along b and 3.18 eV along c.", "Up to 10 eV, the mean ε₂, smoothed by 0.1 eV, has peaks of 3.5 at 5.9 eV and 4.8 at 8.3 eV.", "Sunlight (AM1.5G) offers 1.1 mA/cm² above the band gap of 3.17 eV, of which a film 500 nm thick on a mirror, with no reflection at its front, absorbs 1.0. With only the radiative loss of a perfect absorber with that gap, a film's efficiency would be 2.6%."]}, "run_times": {"this_property": ["Our DFT code, HSE06 single point with band energies (8 atoms, 64 k-points, bands at 1 k-point): 18 s on 16 vCPUs (Intel Xeon).", "Our DFT code, r²SCAN single point with independent-particle optics (8 atoms, 108 k-points, 67 bands, k·p interpolation between the k-points): 88 s on 4 vCPUs (Intel Xeon).", "Our DFT code, r²SCAN single point with independent-particle optics (8 atoms, 108 k-points, 1 k-point for the optics, 14 empty bands): 26 s on 4 vCPUs (Intel Xeon).", "Together these used 12 vCPU-minutes."]}}